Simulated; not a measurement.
{"fragment": "Al(C2H5)2(acac)", "formula": "AlC9H17O2", "abbreviations": {"acac": "acetylacetonate, C5H7O2"}, "face": "RhAl(110)", "about": "Part of a network of reactions for the thermal atomic layer deposition of RhAl on itself. The slab was cut from the crystal at rev-vdW-DF2's lattice (a = 2.990 Å), and is 6.4 Å thick, with its lowest 50% of atoms held and Al and Rh outermost. In rev-vdW-DF2 it had the lowest surface energy of 8 endings of 5 low-index faces that aren't polar, each in its smallest cell, at chemical potentials midway between those of the film's equilibria with its two neighbouring solids. In rev-vdW-DF2's tests of this slab with Cl, CO and an adatom, a finer k-mesh than the energies' moved an energy of adsorption by up to 0.04 eV (2.3%), a wider cell (where the site was the same) by 0.009 eV (0.5%), and more held layers by 0.06 eV (3.7%), where the percentages are of those energies' mean size.", "method": "Plane-wave PAW DFT. rev-vdW-DF2 made the structures and vibrations, from starts that learned potentials proposed, and r²SCAN+rVV10, optB88-vdW and RPBE are single points on those structures. optB88-vdW is close kin to rev-vdW-DF2, so their agreement shows little, and RPBE has no dispersion, so it binds large fragments too weakly. A star marks what is adsorbed. Each fragment is alone in its cell on a clean face, where a film that grows is crowded and rough. Energies are electronic, with no zero-point energy unless they say so. The slab is Al56Rh56, with its lowest 56 atoms held, in a cell of 1.77 nm² by 27.5 Å, with a dipole correction. Its k-mesh is 2×2 shifted for structures and 2×2 shifted for energies, which are extrapolated from a Gaussian smearing of 0.2 eV. Each energy had a search for lower electronic states. rev-vdW-DF2's also tested for a magnet, and the other methods have spin only where it found one. Free molecules and solids were relaxed in rev-vdW-DF2 too, in cells and meshes of their own, and each method has one cutoff for them and the slab. Atoms count as bonded within 1.22 times the sum of their covalent radii plus 0.1 Å, and hollows of different stacking aren't told apart. Wavenumbers are with the slab held still, so by the reduced mass the stretch of a bond to one of its atoms is too low, by up to about half where that atom is much the lighter.", "search": "The learned potential PET-MAD relaxed 112 starts, which were made by docking it at random sites. It then tried 96 changes to the lowest. Another learned potential relaxed 144 more starts. DFT relaxed 4 of the proposed structures.", "known_errors": ["Against 9 binding energies of H, O and small molecules on Ru, Rh and Ir, derived from measurements, the mean absolute error was 0.33 eV (29% of the mean size) in rev-vdW-DF2, 0.49 (43%) in r²SCAN+rVV10, 0.33 (29%) in optB88-vdW and 0.29 (25%) in RPBE. In rev-vdW-DF2, all of them were too strong. RPBE's error is mostly that of NH₃ and two alkanes, which it binds too weakly or not at all. In rev-vdW-DF2, 7 differences between them of over 0.2 eV (0.61 on average) were 25% off, and 100% had the right sign. So rev-vdW-DF2 missed our pass mark (0.2 eV and 25%, with differences under 50% off and 85% right in sign). Trends between faces are barely tested. No measured case had a halogen, a precursor or a large ligand, or was on Mo or a compound.", "In all 26 whole reactions that were checked against tabulated enthalpies (of metal halides, carbonyls and RuO₄), all four methods put the way from the gaseous precursor to the film too far uphill, by a mean 1.6 to 1.9 eV a molecule (47% to 57% of the mean size). Their spread doesn't show this error, and how it's shared among the steps is unknown.", "A random 75 early fragments were searched again, about three times as hard and from another seed. In rev-vdW-DF2 that found a state over 0.1 eV lower (3% of a mean formation energy) in 6 of them, by at most 0.8 eV. The larger ones among them had had about 50 to 65 starts on PET-MAD, where later ones have 112."], "first_starts_that_became_something_else_on_PET-MAD": {"Al(C2H5)(acac)* + C2H5*": 12}, "adsorption_energy_eV": {"reaction": "Al(C2H5)2(acac)(g) → Al(C2H5)2(acac)*", "rev-vdW-DF2": -1.66, "r²SCAN+rVV10": -1.99, "optB88-vdW": -1.69, "RPBE": 0.82, "range": "2.81 eV, 182% of their mean size (0.33 eV without RPBE)", "signs": "differ, but only by RPBE's"}, "formation_energy_eV": {"reaction": "Al(solid) + 9 CH4(g) + 2 H2O(g) → Al(C2H5)2(acac)* + 11.5 H2(g)", "rev-vdW-DF2": 4.57, "r²SCAN+rVV10": 5.16, "optB88-vdW": 4.15, "RPBE": 8.54, "range": "4.39 eV, 78% of their mean size (1.01 eV without RPBE)", "signs": "agree"}, "desorption": {"about": "Whole, by detailed balance with an ideal gas, assuming that every collision sticks with no barrier, on 15 sites a nm². It may react sooner. The adsorbate's atoms vibrate harmonically on a rigid slab, with imaginary modes and those under 50 cm⁻¹ raised to that, which understates the entropy of what is loosely bound.", "°C": [200, 300, 400], "rev-vdW-DF2_zero_point_change_on_adsorbing_eV": -0.04, "free_energy_of_adsorption_at_10_Pa_eV": {"rev-vdW-DF2": [-0.03, 0.33, 0.67], "r²SCAN+rVV10": [-0.35, 0.0, 0.35], "optB88-vdW": [-0.05, 0.3, 0.65]}, "log10_rate_constant_per_s": {"rev-vdW-DF2": [3.5, 6.6, 8.8], "r²SCAN+rVV10": [0.1, 3.8, 6.3], "optB88-vdW": [3.2, 6.4, 8.6], "range": [3.4, 2.8, 2.5]}, "unbound_at_this_structure_or_too_weakly_bound_for_a_rate_in": ["RPBE"]}, "in_rev-vdW-DF2": {"bonded": "H to 1 Rh; C to 1 Rh (×2); O to 1 Al (×2); C to 1 Al and 1 Rh", "bonds_to_the_slab_Å": {"H11–Rh(s)": [1.96], "C20–Rh(s)": [2.18], "O21–Al(s)": [1.94], "C22–Rh(s)": [2.23], "C24–Rh(s)": [2.21], "C24–Al(s)": [2.54], "O29–Al(s)": [1.89]}, "own_bonds_Å": {"Al1–C2": 1.97, "C2–C5": 1.54, "Al1–C9": 1.96, "C9–H11": 1.15, "C9–C12": 1.53, "C16–C20": 1.51, "Al1–O21": 1.86, "C20–O21": 1.44, "C20–C22": 1.44, "C22–C24": 1.48, "C24–C25": 1.52, "Al1–O29": 1.87, "C24–O29": 1.46}, "bader_charge_e": -1.19, "bader_charges_e": {"Al1": 2.38, "C2": -0.65, "C5": 0.03, "C9": -0.65, "C12": 0.02, "C16": 0.04, "C20": 0.33, "O21": -1.39, "C22": -0.11, "C24": 0.3, "C25": 0.04, "O29": -1.4}, "work_function_eV": {"clean": 5.02, "with_it": 4.56}, "d_band_centre_of_the_bonded_atoms_when_clean_eV": -1.62, "largest_move_of_a_slab_atom_Å": 0.25, "wavenumbers_cm-1": "56 58 64 91 102 109 119 131 146 186 190 200 209 214 216 244 251 279 293 303 325 335 370 413 443 494 503 519 556 578 586 618 646 699 759 762 842 902 904 917 931 935 972 987 992 1003 1012 1026 1107 1138 1160 1180 1189 1219 1224 1287 1349 1353 1355 1365 1383 1398 1404 1418 1423 1424 1433 1449 1450 1460 2432 2874 2897 2908 2917 2919 2921 2938 2939 2953 2972 2975 2982 2998 3001 3017 3033", "poses_and_their_eV_above_it_on_the_structures_mesh": [["H to 1 Rh; C to 1 Rh (×2); O to 1 Al (×2); C to 1 Al and 1 Rh", 0.0], ["H to 1 Rh; C to 1 Al and 1 Rh; O to 1 Al (×2); C to 1 Rh (×2)", 0.01], ["H to 1 Rh; C to 1 Al and 1 Rh; O to 1 Al (×2); C to 1 Rh (×2)", 0.02], ["H to 1 Rh; C to 1 Rh (×2); O to 1 Al", 0.3]], "structure_Å": "Al1 0.00 0.00 3.01; C2 0.47 -0.56 4.85; H3 1.04 0.25 5.34; H4 1.14 -1.44 4.86; C5 -0.80 -0.87 5.68; H6 -1.46 0.01 5.74; H7 -0.56 -1.17 6.71; H8 -1.39 -1.68 5.23; C9 -1.32 1.44 2.80; H10 -2.29 1.13 3.23; H11 -1.61 1.59 1.70; C12 -0.89 2.81 3.34; H13 -0.78 2.77 4.43; H14 0.08 3.14 2.92; H15 -1.63 3.61 3.12; C16 0.13 -3.68 2.77; H17 -0.79 -4.13 2.35; H18 0.91 -4.45 2.78; H19 -0.10 -3.40 3.82; C20 0.55 -2.46 2.00; O21 -0.52 -1.49 2.02; C22 1.93 -2.06 2.02; H23 2.60 -2.81 2.46; C24 2.53 -0.71 1.92; C25 3.55 -0.38 3.00; H26 4.35 -1.12 3.02; H27 4.00 0.61 2.82; H28 3.06 -0.36 3.99; O29 1.47 0.29 1.90; Rh(s) -1.26 1.10 -0.16; Rh(s) 1.28 -2.60 -0.04; Al(s) -1.20 -1.52 0.20; Al(s) 1.22 0.35 0.03; Rh(s) 3.56 -0.77 -0.04"}, "run_times": ["a search for a fragment's poses with the learned potential PET-MAD (141 atoms): 1,037 s on 16 vCPUs (AMD EPYC).", "relaxations with a learned potential, and not DFT (141 atoms): 37 s on one shared H100.", "rev-vdW-DF2 relaxation of a slab, 5 runs (112 to 141 atoms): 67 to 628 s each on 16 vCPUs (AMD EPYC, Intel Xeon).", "rev-vdW-DF2 single point on a slab, with a search for lower electronic states, 3 runs (112 to 141 atoms): 45 to 396 s each on 16 vCPUs (AMD EPYC).", "r²SCAN+rVV10 single point on a slab, with a search for lower electronic states, 2 runs (112 to 141 atoms): 139 to 625 s each on 16 vCPUs (AMD EPYC, Intel Xeon).", "optB88-vdW single point on a slab, with a search for lower electronic states, 2 runs (112 to 141 atoms): 38 to 145 s each on 16 vCPUs (AMD EPYC, Intel Xeon).", "RPBE single point on a slab, with a search for lower electronic states, 2 runs (112 to 141 atoms): 48 to 58 s each on 16 vCPUs (AMD EPYC).", "rev-vdW-DF2 force constants of an adsorbate by finite differences in the DFT code, 5 runs (141 atoms): 960 to 2,130 s each on 16 vCPUs (AMD EPYC, Intel Xeon)."]}